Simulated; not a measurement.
{"formula": "Er6CoBr10", "space_group": "P-1", "property": "phonon spectrum", "method": {"name": "harmonic phonons by finite displacements in r²SCAN+rVV10", "program": "Our DFT code for the forces and phonopy 4.13 for the interpolation, with our own scripts for the force constants and sums", "known_error": "In our tests of r²SCAN on magnetic insulators, mostly with a U, the highest optical frequency at Γ, without any longitudinal shift, was typically 1% from the measured one and at worst 35% (17 crystals), and the entropy, which lacks the spins' part, up to 22% too low (4)."}, "notes": ["The force constants are from frozen waves at 8 distinct wavevectors, on a superlattice that is at least 14 Å across. The softest waves were calculated again with more k-points.", "The band gap in r²SCAN+rVV10 is too small for Born charges, so the LO–TO splitting is left out near Γ, and the top of each band of modes may be too low. So may the highest frequency, and any gap between the bands may be too wide or not be real.", "The sums over the modes are given whether or not the crystal survives to each temperature, and leave out anharmonicity, thermal expansion and the spins' part.", "The sums also lack the part of the 4f electrons that are held in the core.", "An instability between the calculated wavevectors could be missed, as could a weak one to a uniform strain.", "The Debye temperature is that of a Debye spectrum with the same mean frequency, and can lie far from the usual one, which rests on the sound waves.", "The dispersion's lines are in the reciprocal axes of the conventional cell, and run from Γ up to the wave that doubles the primitive cell. A point with * is interpolated, which is least sure for the lowest branches, and can make a real mode imaginary. Without the LO–TO splitting, its longitudinal modes may be too low at ζ = 0, and any interpolated point is less sure.", "Wavevectors q are in the reciprocal axes of the conventional cell.", "Our tests of these vibrations against measurement had no crystal with a partly filled 4f shell in the core.", "The remaining notes are on the crystal's structure and ground state.", "Er is calculated as trivalent, with its 4f electrons held in the core, so their moment and levels are left out. Its PAW file is pslibrary's, regenerated with an added f projector that was set by agreement with VASP.", "r²SCAN+rVV10 can choose the wrong magnetic order, or give one to a crystal that really has none."], "caution": "Some of these results are doubtful; see the notes after them.", "structure": {"cell": {"a": 7.11, "b": 8.77, "c": 8.919, "alpha": 108.28, "beta": 97.33, "gamma": 105.54}, "sites": [["Er", "2i", 0.0289, 0.7131, 0.9134], ["Er", "2i", 0.1201, 0.0433, 0.7517], ["Er", "2i", 0.3629, 0.1362, 0.1775], ["Co", "1a", 0, 0, 0], ["Br", "2i", 0.088, 0.3739, 0.8204], ["Br", "2i", 0.2064, 0.7325, 0.6442], ["Br", "2i", 0.2656, 0.0899, 0.4661], ["Br", "2i", 0.3597, 0.4648, 0.2771], ["Br", "2i", 0.4499, 0.8141, 0.0893]], "relaxed_in": "r²SCAN+rVV10", "starting_structure": "a calculated one from the Materials Project"}, "values": {"has_imaginary_modes": false, "highest_frequency_cm-1": 279, "optical_frequencies_at_gamma_cm-1": [44, 47, 50, 52, 52, 59, 61, 63, 63, 69, 72, 74, 74, 80, 83, 94, 97, 101, 103, 105, 109, 112, 112, 115, 116, 119, 123, 125, 130, 131, 133, 137, 138, 140, 141, 142, 144, 147, 150, 154, 155, 159, 165, 177, 184, 257, 264, 267], "frequencies_at_zone_boundary_cm-1": {"q = (0, 0, 1/2)": [20, 24, 35, 43, 46, 49, 50, 56, 57, 59, 63, 65, 68, 73, 74, 74, 83, 84, 95, 96, 97, 106, 107, 108, 108, 110, 113, 115, 117, 122, 126, 127, 130, 133, 136, 138, 139, 142, 143, 146, 150, 153, 156, 156, 159, 164, 181, 181, 257, 265, 279], "q = (0, 1/2, 0)": [22, 24, 34, 42, 44, 48, 50, 52, 57, 62, 64, 64, 66, 73, 77, 77, 81, 83, 95, 96, 99, 102, 105, 105, 110, 113, 116, 119, 119, 120, 125, 126, 130, 133, 134, 136, 137, 140, 143, 145, 148, 150, 153, 158, 160, 166, 183, 183, 259, 266, 274], "q = (0, 1/2, 1/2)": [27, 27, 39, 44, 46, 50, 50, 54, 56, 61, 64, 65, 70, 72, 75, 79, 82, 84, 95, 96, 98, 104, 104, 108, 108, 112, 114, 114, 117, 120, 121, 125, 127, 129, 134, 139, 141, 141, 144, 144, 150, 150, 154, 156, 162, 171, 179, 187, 258, 269, 276], "q = (1/2, 0, 0)": [29, 32, 39, 42, 50, 51, 52, 53, 54, 58, 61, 63, 66, 68, 69, 73, 76, 84, 88, 91, 102, 105, 108, 110, 112, 114, 117, 119, 121, 124, 125, 128, 130, 132, 134, 136, 141, 144, 146, 147, 147, 152, 152, 153, 155, 163, 179, 180, 259, 264, 274], "q = (1/2, 0, 1/2)": [34, 38, 42, 43, 46, 47, 51, 56, 57, 58, 63, 65, 66, 70, 75, 77, 78, 83, 84, 91, 97, 104, 108, 109, 111, 112, 114, 118, 120, 120, 124, 128, 131, 134, 135, 138, 139, 141, 144, 145, 150, 152, 154, 156, 160, 165, 177, 182, 260, 267, 274], "q = (1/2, 1/2, 0)": [34, 36, 43, 43, 47, 50, 52, 53, 58, 60, 61, 64, 66, 70, 73, 74, 77, 83, 86, 91, 101, 104, 106, 111, 111, 114, 115, 118, 122, 123, 124, 126, 129, 129, 135, 138, 140, 142, 143, 144, 147, 150, 153, 157, 159, 162, 178, 184, 262, 266, 271], "q = (1/2, 1/2, 1/2)": [34, 37, 43, 46, 47, 52, 52, 57, 59, 60, 64, 66, 68, 71, 74, 74, 80, 84, 86, 91, 96, 105, 106, 110, 111, 112, 114, 114, 117, 119, 124, 125, 132, 133, 133, 134, 138, 139, 142, 144, 148, 153, 153, 158, 163, 167, 181, 182, 265, 267, 272]}, "dispersion_cm-1": {"(ζ, 0, 0)": {"ζ = 0": [0, 0, 0, 44, 47, 50, 52, 52, 59, 61, 63, 63, 69, 72, 74, 74, 80, 83, 94, 97, 101, 103, 105, 109, 112, 112, 115, 115, 119, 123, 125, 130, 131, 133, 137, 138, 140, 141, 142, 144, 147, 150, 154, 155, 159, 165, 177, 184, 257, 264, 267], "ζ = 1/4*": [17, 17, 35, 43, 47, 50, 52, 52, 57, 60, 61, 64, 67, 71, 72, 74, 78, 83, 92, 94, 102, 104, 106, 108, 111, 114, 115, 117, 121, 123, 126, 129, 131, 134, 135, 136, 140, 141, 145, 146, 147, 150, 153, 155, 160, 162, 178, 182, 259, 266, 268], "ζ = 1/2": [29, 32, 39, 42, 50, 51, 52, 53, 54, 58, 61, 63, 66, 68, 69, 73, 76, 84, 88, 91, 102, 105, 108, 110, 112, 114, 117, 119, 121, 124, 125, 128, 130, 132, 134, 136, 141, 144, 146, 147, 147, 152, 152, 153, 155, 163, 179, 180, 259, 264, 274]}, "(0, ζ, 0)": {"ζ = 0": [0, 0, 0, 44, 47, 50, 52, 52, 59, 61, 63, 63, 69, 72, 74, 74, 80, 83, 94, 97, 101, 103, 105, 109, 112, 112, 115, 115, 119, 123, 125, 130, 131, 133, 137, 138, 140, 141, 142, 144, 147, 150, 154, 155, 159, 165, 177, 184, 257, 264, 267], "ζ = 1/4*": [14, 15, 29, 40, 46, 48, 52, 54, 58, 60, 63, 65, 69, 72, 75, 78, 79, 83, 94, 97, 101, 102, 104, 107, 111, 114, 115, 117, 120, 122, 124, 129, 130, 132, 135, 137, 138, 140, 144, 145, 147, 150, 154, 158, 159, 165, 179, 184, 258, 266, 269], "ζ = 1/2": [22, 24, 34, 42, 44, 48, 50, 52, 57, 62, 64, 64, 66, 73, 77, 77, 81, 83, 95, 96, 99, 102, 105, 105, 110, 113, 116, 119, 119, 120, 125, 126, 130, 133, 134, 136, 137, 140, 143, 145, 148, 150, 153, 158, 160, 166, 183, 183, 259, 266, 274]}, "(0, 0, ζ)": {"ζ = 0": [0, 0, 0, 44, 47, 50, 52, 52, 59, 61, 63, 63, 69, 72, 74, 74, 80, 83, 94, 97, 101, 103, 105, 109, 112, 112, 115, 115, 119, 123, 125, 130, 131, 133, 137, 138, 140, 141, 142, 144, 147, 150, 154, 155, 159, 165, 177, 184, 257, 264, 267], "ζ = 1/4*": [13, 15, 28, 40, 46, 49, 53, 54, 58, 60, 63, 64, 68, 72, 73, 75, 82, 84, 94, 96, 100, 104, 106, 109, 110, 112, 114, 115, 120, 122, 123, 129, 130, 133, 135, 140, 140, 142, 143, 145, 150, 152, 154, 155, 158, 164, 178, 183, 257, 265, 273], "ζ = 1/2": [20, 24, 35, 43, 46, 49, 50, 56, 57, 59, 63, 65, 68, 73, 74, 74, 83, 84, 95, 96, 97, 106, 107, 108, 108, 110, 113, 115, 117, 122, 126, 127, 130, 133, 136, 138, 139, 142, 143, 146, 150, 153, 156, 156, 159, 164, 181, 181, 257, 265, 279]}}, "density_of_states": {"bin_width_cm-1": 20, "percent_of_modes": [1, 5, 13, 14, 8, 16, 16, 15, 4, 2, 0, 0, 1, 5]}, "mean_frequency_cm-1": 113, "mean_frequency_by_element_cm-1": {"Er": 105, "Co": 250, "Br": 105}, "debye_temperature_of_the_mean_frequency_K": 217, "widest_gap_cm-1": 70, "branch_groups": [{"branches": 46, "range_cm-1": [0, 171], "kinetic_energy_percent": {"Br": 62, "Er": 37}}, {"branches": 2, "range_cm-1": [177, 187], "kinetic_energy_percent": {"Br": 65, "Er": 35}}, {"branches": 3, "range_cm-1": [257, 279], "kinetic_energy_percent": {"Co": 91}}], "zero_point_energy_meV_per_atom": 21.1, "vibrational_free_energy_meV_per_atom": {"50 K": 20, "100 K": 13, "200 K": -16, "298 K": -55, "600 K": -222, "1000 K": -502}, "vibrational_entropy_J_per_K_mol_atoms": {"50 K": 7.7, "100 K": 19.0, "200 K": 34.1, "298 K": 43.6, "600 K": 60.8, "1000 K": 73.5}, "isochoric_heat_capacity_J_per_K_mol_atoms": {"50 K": 12.2, "100 K": 19.7, "200 K": 23.4, "298 K": 24.2, "600 K": 24.8, "1000 K": 24.9}, "isochoric_specific_heat_at_298_K_J_per_g_K": 0.221, "mean_on_site_force_constant_N_per_m": {"Er": 130, "Co": 227, "Br": 60}, "rms_displacement_along_one_axis_at_298_K_Å": {"Er": 0.104, "Co": 0.09, "Br": 0.136}, "rms_displacement_along_one_axis_at_0_K_Å": {"Er": 0.036, "Co": 0.038, "Br": 0.05}, "rms_displacement_by_axis_at_298_K_Å": {"Er": {"a": 0.1, "b": 0.103, "c": 0.103}, "Co": {"a": 0.087, "b": 0.088, "c": 0.088}, "Br": {"a": 0.137, "b": 0.135, "c": 0.135}}}, "ground_state": {"method": "r²SCAN+rVV10", "program": "our DFT code", "energy_above_hull_meV_per_atom": 0, "magnetic_order_without_4f_moments": "ferromagnetic", "kind_of_order_is_decided_in_this_method": false}, "notes_on_the_results": {"notes": ["With so small a gap the electrons are smeared by 0.15 eV, as a metal's are, which can put some of them across it.", "The zone's boundary is listed only where a wave doubles the cell. The softest mode there has 59% of its kinetic energy on Er and 37% on Br.", "The forces are those of its calculated ferromagnetic order at 0 K.", "The remaining notes are on the crystal's structure and ground state.", "The magnetic order is undecided, since the lowest states are too close to rank with confidence.", "The gap depends on the order: in r²SCAN+rVV10 and on the same k-points, another state, with opposed spins and no net moment, has a gap that is 0.11 eV wider.", "In r²SCAN+rVV10, a gap as narrow as this crystal's is often half the real one, or less."]}, "run_times": {"this_property": ["Our DFT code, r²SCAN+rVV10 single point, 299 runs (spin-polarised): from 50 s (17 atoms, 96 k-points) to 23 min (34 atoms, 128 k-points) on 16 vCPUs, summing to 30 h.", "phonopy, phonon spectrum and thermal properties from given force constants (17 atoms): 2 s on 4 vCPUs (AMD EPYC).", "phonopy, phonon density of states from given force constants (17 atoms): 2 s on 4 vCPUs (AMD EPYC).", "phonopy, phonon dispersion from given force constants (17 atoms): 2 s on 4 vCPUs (AMD EPYC).", "Together these used 483 vCPU-hours."]}}